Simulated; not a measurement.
{"formula": "Sr2SnS4", "space_group": "Ama2", "property": "electric field gradients and quadrupole couplings", "method": {"name": "r²SCAN+rVV10", "program": "dft", "known_error": "In our tests on 74 crystals, 83 quadrupole couplings of various elements lay typically 10% from the measured ones, and within 25% four times in five, though small ones can be far off."}, "notes": ["The gradients are for atoms at rest. Vzz is the tensor's principal value of largest size. A coupling is the size of eQVzz/h, for the isotope's tabulated quadrupole moment Q (Stone, IAEA, INDC(NDS)-0833, 2021). A site's number counts its element's sites in the structure's order.", "Spin–orbit coupling is left out, which can move the gradients at and beside Sn. In our tests it moved some heavy elements' by next to nothing, and Bi's in Bi₂Se₃ by over half.", "The remaining notes are on the crystal's structure and ground state.", "The gap in r²SCAN+rVV10 is typically 20 to 30% too narrow, by our tests."], "values": {"sites": {"Sr1": {"Vzz_1e21_V_per_m2": -6.18, "asymmetry": 0.23, "isotope": "87Sr", "quadrupole_coupling_size_MHz": 45.5, "highest_NQR_line_MHz": 7.56}, "Sr2": {"Vzz_1e21_V_per_m2": -7.18, "asymmetry": 0.21, "isotope": "87Sr", "quadrupole_coupling_size_MHz": 53.0, "highest_NQR_line_MHz": 8.8}, "Sn": {"Vzz_1e21_V_per_m2": 3.97, "asymmetry": 0.52}, "S1": {"Vzz_1e21_V_per_m2": 14.0, "asymmetry": 0.07, "Vzz_axis": "towards a neighbouring Sn", "isotope": "33S", "quadrupole_coupling_size_MHz": 23.5, "highest_NQR_line_MHz": 11.7}, "S2": {"Vzz_1e21_V_per_m2": 13.1, "asymmetry": 0.23, "Vzz_axis": "towards a neighbouring Sn", "isotope": "33S", "quadrupole_coupling_size_MHz": 22.0, "highest_NQR_line_MHz": 11.1}, "S3": {"Vzz_1e21_V_per_m2": 13.6, "asymmetry": 0.14, "Vzz_axis": "towards a neighbouring Sn", "isotope": "33S", "quadrupole_coupling_size_MHz": 22.9, "highest_NQR_line_MHz": 11.5}}}, "structure": {"cell": {"a": 9.985, "b": 10.314, "c": 7.267}, "sites": [["Sr", "4a", 0, 0, 0], ["Sr", "4b", 0.25, 0.1912, 0.4606], ["Sn", "4b", 0.25, 0.2773, 0.9727], ["S", "4b", 0.25, 0.0701, 0.8145], ["S", "4b", 0.25, 0.4396, 0.7381], ["S", "8c", 0.0547, 0.2741, 0.165]], "relaxed_in": "r²SCAN+rVV10", "starting_structure": "a measured one from the Crystallography Open Database"}, "ground_state": {"method": "r²SCAN+rVV10", "program": "dft", "energy_above_hull_meV_per_atom": 20, "magnetic_order": "none"}, "notes_on_the_results": {"notes": ["By Löwdin's projections, S1's p orbital along the axis of Vzz holds 1.36 electrons, and the two across it 1.69 each on average; S2's p orbital along the axis of Vzz holds 1.34 electrons, and the two across it 1.70 each on average; S3's p orbital along the axis of Vzz holds 1.34 electrons, and the two across it 1.70 each on average. These counts move charge from anions to cations, so they compare only between sites with like neighbours, and to about 0.03 electron. In our tests such counts followed large changes of a gradient, but not always those of about 10%."]}, "run_times": {"this_property": ["r²SCAN+rVV10 single point with electric field gradients (14 atoms, 108 k-points): 25 s on 4 vCPUs (AMD EPYC).", "r²SCAN+rVV10 single point (14 atoms, 108 k-points): 32 s on 4 vCPUs (AMD EPYC).", "Together these used 3.8 vCPU-minutes."]}}